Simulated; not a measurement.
{"formula": "U", "space_group": "Cmcm", "property": "optical response and colour of a metal", "method": {"name": "r²SCAN", "program": "dft", "known_error": "In our tests on 21 metals, its reflectance near 633 nm missed the measured one by 4 percentage points in the median, but by 19 to 28 in copper, TiN and AuAl₂, and in an earlier test by 38 in VN."}, "notes": ["The spectrum is that of independent particles, without local fields or spin–orbit coupling. The free electrons' damping isn't calculated, but taken as 0.1 eV. The transitions between bands are smeared by 0.1 eV, and their lifetimes, which would smooth peaks and dips, are left out.", "A reflectance is a flat surface's at normal incidence, and the colour is that of its mirror reflection in daylight. They and ε are means over polarisations. The film is free-standing and has that mean ε, and the sunlight is AM1.5G. The sphere is far smaller than the wavelength, and a value for a range is a mean over photon energy.", "The lowest plasmon is taken as the first energy at which ε₁ rises through zero with an ε₂ under 2, or under 5 if that zero is sharp. The strongest peak of energy loss can lie far higher. Over 8 eV ε₁ often grazes zero, so the plasmon can be many eV wide, and another zero could have counted. Its energy hasn't been tested against measurement.", "The remaining notes are on the crystal's structure and ground state.", "DFT can miss strong correlation in the 5f bands of uranium, so the real states at the Fermi level may be quite different."], "structure": {"cell": {"a": 2.764, "b": 5.858, "c": 4.842}, "sites": [["U", "4c", 0, 0.0956, 0.25]], "relaxed_in": "r²SCAN", "starting_structure": "a measured one from the Crystallography Open Database"}, "values": {"unscreened_plasma_energy_of_free_electrons_eV": 5.74, "least_unscreened_plasma_energy_over_polarisations_eV": 5.55, "polarisation_of_plasmon_and_onset": "none, as they are those of the mean ε", "lowest_plasmon_eV": 14.91, "interband_onset_eV": null, "reflectance_percent": {"450 nm": 67, "550 nm": 68, "633 nm": 68, "650 nm": 69}, "permittivity_at_633_nm": {"ε1": -6.9, "ε2": 45}, "interband_ε2": {"0.5 eV": 135, "0.75 eV": 91, "1 eV": 80, "1.25 eV": 75, "1.5 eV": 61, "2 eV": 44, "3 eV": 29, "5 eV": 14}, "plasmonic_quality_−ε1/ε2_at_633_nm": 0.15, "colour_CIELAB": {"L*": 86, "a*": -1, "b*": 1, "C*": 1}, "sunlight_absorbed_by_an_opaque_piece_percent": 29, "daylight_through_a_10_nm_film_percent": 8, "width_of_hyperbolic_range_eV": 0.0, "absorption_of_a_small_sphere_in_water_um2_per_um3": {"400 to 700 nm": 7.0, "700 to 1350 nm": 2.2}, "mean_interband_ε2_from_800_to_2500_nm": 84}, "ground_state": {"method": "r²SCAN", "program": "dft", "energy_above_hull_meV_per_atom": 0, "magnetic_order": "none"}, "notes_on_the_results": {"notes": ["The free electrons' plasma energy is 5.74 eV (5.6 along a, 6.1 along b and 5.6 along c). With the transitions between bands, the lowest plasmon lies at 14.91 eV, where the mean ε₁ rises through zero and ε₂, with the free electrons' part, is 0.50.", "The mean ε₂ of the transitions between bands is already over 1 at 0.3 eV, the lowest energy that is looked at, so no onset is given. A clear window, in which it stays under 1 just above the plasmon, is looked for only where the plasmon lies under 5 eV.", "At 633 nm, depending on the polarisation, it reflects 70% along a, 69% along b and 66% along c, a contrast of 4 points.", "The absorption of a small sphere of it in water has no strong, clear peak between 0.5 and 5 eV, but rises to 36 μm² per μm³ by 5 eV. The sphere's plasmon needs ε₁ near −3.5 and a small ε₂.", "From 0.93 eV to 1.37 eV, ε₁ is negative for one polarisation and positive for another, and that is the widest of several such stretches. But to count as hyperbolic it has to be larger in size than ε₂ in both, and no such range is 0.05 eV wide. Within that stretch it comes nearest at 1.07 eV, where ε is −7.8 + 96i along a, −21 + 84i along b and 16 + 62i along c.", "Correlation, which makes the electrons of a narrow f band heavier, is left out, so the real plasma energies are probably lower. r²SCAN misplaces the f levels of uranium, so the transitions from or to them are unreliable."]}, "run_times": {"this_property": ["r²SCAN single point with independent-particle optics (2 atoms, 1,512 k-points, 37 empty bands): 8.0 min on 4 vCPUs (AMD EPYC)."]}}